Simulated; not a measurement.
{"formula": "TlCrSn2Cl8", "space_group": "P-1", "property": "refractive index and optical absorption", "method": {"name": "r²SCAN+U+rVV10 by independent particles, moved to HSE06's gap, without excitons, local fields, phonons or spin–orbit coupling", "program": "dft", "known_error": "We have no test on magnets, and in our tests on 54 other crystals with direct gaps over 1.2 eV, it missed the refractive index measured below the gap by 3% on average."}, "notes": ["In a magnet one shift for all transitions is crude, and those within an ion's own shell, which colour many such crystals, are missing. If p, d or f levels of Tl form a band edge, spin–orbit coupling mixes them, which can brighten a weak or forbidden transition, though not one that parity forbids, and can shrink the spread between polarisations.", "The onsets share the error of HSE06's gap. In our tests on 44 magnetic insulators of 3d metals, HSE06 missed the measured gap, mostly an edge of absorption, by 0.7 eV on average, and was usually too wide.", "Coordinates of k are in the reciprocal axes of the conventional cell.", "The remaining notes are on the crystal's structure and ground state.", "In our tests on five chlorides and bromides, the gap in r²SCAN with a U was up to 1.5 eV too narrow.", "r²SCAN+U+rVV10 can choose the wrong magnetic order, or give one to a crystal that really has none."], "caution": "The crystal's structure or ground state is in some doubt; see the notes after the results.", "structure": {"cell": {"a": 6.42, "b": 6.462, "c": 8.219, "alpha": 90.03, "beta": 109.39, "gamma": 98.81}, "sites": [["Tl", "1a", 0, 0, 0], ["Cr", "1b", 0, 0, 0.5], ["Sn", "2i", 0.3553, 0.4646, 0.7277], ["Cl", "2i", 0.1008, 0.7152, 0.3851], ["Cl", "2i", 0.2106, 0.2256, 0.3688], ["Cl", "2i", 0.2526, 0.5517, 0.9988], ["Cl", "2i", 0.3244, 0.0405, 0.7559]], "relaxed_in": "r²SCAN+U+rVV10 (U = 1 eV on Cr)", "starting_structure": "a calculated one from the Alexandria database"}, "values": {"refractive_index_at_long_wavelengths": 2.07, "electronic_permittivity": 4.3, "refractive_index_at_589_nm": 2.16, "refractive_index_at_589_nm_by_polarisation": {"at 40° from a": 2.09, "at 38° from c": 2.16, "at 52° from c": 2.22}, "birefringence_at_long_wavelengths": 0.107, "birefringence_at_589_nm": 0.123, "abbe_number": 17, "onset_of_direct_absorption_at_1_per_μm_eV": 3.08, "onset_above_band_gap_eV": 0.23, "onset_of_direct_absorption_at_10_per_μm_eV": 4.31, "direct_absorption_at_589_nm_per_μm": 0, "efficiency_of_an_ideal_solar_cell_0.5_μm_thick_by_direct_absorption_percent": 3.7}, "ground_state": {"method": "r²SCAN+U+rVV10", "program": "dft", "energy_above_hull_meV_per_atom": 35, "magnetic_order": "ferromagnetic", "kind_of_order_is_decided_in_this_method": false}, "notes_on_the_results": {"notes": ["Every transition is moved up by 0.86 eV, which makes the least direct gap 2.95 eV, as in HSE06. The band gap in HSE06 is 2.85 eV, and without a phonon or the flip of a spin nothing is absorbed between the two.", "The transition across r²SCAN+U+rVV10's least direct gap, at the zone-boundary point k = (0.5, 0, −0.5), is weak: its Kane energy 2|p|²/m is 0.05 eV, as a mean over polarisations. The first transition at that point whose mean Kane energy is 1 eV or more lies 2.36 eV higher.", "Some polarisation reaches 1 per μm at 3.01 eV, and at 3.86 eV all of them do, a spread of 0.84 eV. The first polarisation lies at 49° from b and the last at 52° from c, 79° apart.", "Up to 10 eV, the mean ε₂, smoothed by 0.1 eV, has a peak of 7.9 at 6.4 eV.", "Sunlight (AM1.5G) offers 2.8 mA/cm² above the band gap of 2.85 eV, of which a film 500 nm thick on a mirror, with no reflection at its front, absorbs 1.6 by direct transitions. With only the radiative loss of a perfect absorber with that gap, a film's efficiency would be 3.7%.", "The remaining notes are on the crystal's structure and ground state.", "The crystal's relaxation moved far from the starting structure.", "The magnetic order is undecided, since the lowest states are too close to rank with confidence.", "The gap depends on the order: in r²SCAN+U+rVV10 and on the same k-points, another state, with opposed spins and no net moment, has a gap that is 0.08 eV wider."]}, "run_times": {"this_property": ["HSE06 single point with band energies (12 atoms, 24 k-points, bands at 7 k-points, spin-polarised): 50 s on 16 vCPUs (Intel Xeon).", "r²SCAN+U+rVV10 single point with independent-particle optics (12 atoms, 144 k-points, 72-point k-mesh for the optics, 120 bands, k·p interpolation between the k-points, spin-polarised): 71 s on 16 vCPUs (Intel Xeon).", "r²SCAN+U+rVV10 single point with independent-particle optics (12 atoms, 144 k-points, 1 k-point for the optics, 27 empty bands, spin-polarised): 94 s on 16 vCPUs (Intel Xeon).", "Together these used 57 vCPU-minutes."]}}